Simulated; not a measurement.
{"formula": "ZrCoPt2", "space_group": "P4/mmm", "property": "electric field gradients and quadrupole couplings", "method": {"name": "r²SCAN", "program": "dft", "known_error": "These runs use the DFT code's usual PAW data, as the ground state did."}, "notes": ["The gradients are for atoms at rest. Vzz is the tensor's principal value of largest size. A coupling is the size of eQVzz/h, for the isotope's tabulated quadrupole moment Q (Stone, IAEA, INDC(NDS)-0833, 2021).", "Spin–orbit coupling is left out, which can move the gradients at and beside Pt. In our tests it moved some heavy elements' by next to nothing, and Bi's in Bi₂Se₃ by over half.", "We haven't compared a gradient at Pt with measurement, so the known error doesn't cover it.", "The gradients are those of the magnetic state, whose order, uneven filling of the orbitals or slight distortion can give a site a gradient or an asymmetry that the structure's symmetry forbids. Where it makes a site's atoms differ, the largest is given. An NQR line leaves out the hyperfine field of that order, which would split it.", "The remaining notes are on the crystal's structure and ground state.", "r²SCAN puts the magnetic metals Cr, Fe and Co too low in energy beside many of their compounds, so one that has been made can seem unstable, most of all where that element is among its competing phases.", "r²SCAN can give a metal moments that are too large, or that the real one lacks, and can choose the wrong order."], "caution": "Some of these results are doubtful; see the notes after them.", "structure": {"cell": {"a": 3.944, "c": 3.947}, "sites": [["Zr", "1a", 0, 0, 0], ["Co", "1c", 0.5, 0.5, 0], ["Pt", "2e", 0, 0.5, 0.5]], "relaxed_in": "r²SCAN", "starting_structure": "a calculated one from the Alexandria database"}, "values": {"sites": {"Zr": {"Vzz_1e21_V_per_m2": -2.5, "asymmetry": 0.0, "isotope": "91Zr", "quadrupole_coupling_size_MHz": 10.6, "highest_NQR_line_MHz": 3.19}, "Co": {"Vzz_1e21_V_per_m2": 3.78, "asymmetry": 0.0, "isotope": "59Co", "quadrupole_coupling_size_MHz": 38.4, "highest_NQR_line_MHz": 8.22}, "Pt": {"Vzz_1e21_V_per_m2": 7.0, "asymmetry": 0.31, "Vzz_axis": "along c"}}}, "ground_state": {"method": "r²SCAN", "program": "dft", "energy_above_hull_meV_per_atom": 51, "magnetic_order": "antiferromagnetic"}, "notes_on_the_results": {"notes": ["By Löwdin's projections in the DFT code, Pt's d orbitals hold 8.94 electrons, and dxy + dx²−y² − (dxz + dyz)/2 − dz² is −0.02, with z along the axis of Vzz. These counts move charge from anions to cations, so they compare only between sites with like neighbours, and to about 0.03 electron. A positive imbalance makes Vzz more positive, but uneven p orbitals, which aren't counted, often outweigh it.", "The gradient at Pt is what is left of large parts that cancel.", "At Zr and Co, a coarser mesh of k-points may change the gradient by up to a quarter, or by 0.04 × 10²¹ V/m² where it is small."]}, "run_times": {"this_property": ["r²SCAN single point with electric field gradients (8 atoms, 3,150 k-points, spin-polarised): 1.9 min on 16 vCPUs (Intel Xeon).", "r²SCAN single point with electric field gradients on a coarser k-mesh as a check (8 atoms, 1,536 k-points, spin-polarised): 99 s on 4 vCPUs (Intel Xeon).", "r²SCAN single point (8 atoms, 810 k-points, spin-polarised): 49 s on 4 vCPUs (AMD EPYC).", "Together these used 39 vCPU-minutes."]}}